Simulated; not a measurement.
{"subject": "A step of wet etching: the Si–H bond of Si(OH)₂F–H, attacked in water by HO₂⁻, as an oxidant, with 3 further water molecules", "context": "The molecule can be a dissolved product of etching. The etchant is met in the SC-1 clean. Clusters and etchants are crossed systematically, so this needn't be a workable etch, and one step's rate isn't a film's etch rate.", "cluster_smiles": "O[Si:1](O)(F)[H:2]", "etchant_smiles": "[O-:3][OH:4]", "numbered_atoms": "1 is the centre, 2 leaves it, and 3 or an atom like it attacks, and parts from 4. Protons on N, O, S and halogens are free to move, so the names are of the starting forms.", "total_charge": -1, "method": {"search": "A learned potential (OrbMol-v2), with a correction for the solvent that we fitted to DFT, searched at random for the complexes, intermediates and saddles, with protons passing directly or by way of the other molecules. It kept only paths on which the named etchant breaks the named bond, though a water may bind the centre too, and which leave the cluster's other bonds whole. So an attack by another of the molecules, on another bond or on a capping group may be faster. Most of that search ran on a quicker network that we taught to copy the potential, which then refined the lowest. All structures are closed shells, so no path by way of radicals, or of the solid's own electrons and holes, was searched.", "structures_and_vibrations": "B3LYP-D4 in PySCF, in a C-PCM continuum of water with SMD's radii (but at least 2 Å for metals), then converged the lowest candidates, followed each saddle downhill to both its ends by relaxations in short steps, and gave the vibrations, by differences of its forces. Its basis is def2-SVP on H to F, and def2-TZVP on heavier atoms without the main groups' f functions, with diffuse functions on N, chalcogens and halogens. Every structure, vibration and energy here is from DFT or beyond. ", "energies": "Final energies are single points by PySCF, in the def2-TZVPD basis with density fitting, in SMD's continuum of water at 25 °C, with SMD18's radii for Br and I and at least 2 Å for each metal. Elements past Kr have def2's scalar-relativistic core potentials, and there is no other relativity, no spin–orbit coupling and no counterpoise correction. The second continuum is C-PCM, with 1.2 times the van der Waals radii (1.32 Å for H, and at least 2.4 Å for metals) and no surface tensions. The values in a vacuum are on the same structures. There most ions with two or more negative charges don't bind their last electrons, which only the basis holds in. CCSD(T) is a composite estimate of its basis limit in a vacuum, with ωB97M-V's solvation energy added: Hartree–Fock in quadruple zeta, MP2's correlation extrapolated from triple and quadruple zeta (both by PySCF), and Psi4's DLPNO-CCSD(T) less its local MP2 in triple zeta, with its normal cut-offs, but for a tight one on pairs and looser ones on triples. The bases are jun-cc-pV(n+d)Z for H, B to F and Al to Cl, cc-pwCVnZ for the d block, and aug-cc-pwCVnZ less its highest diffuse shell for the heavier p block, with core potentials from Cu on. The d block's outer cores and the heavier p block's d shells are correlated, and other cores are frozen. On 14 small reactions of ours, the local approximation was 0.014 eV (0.6% of their mean size) from canonical CCSD(T) on average, and at most 0.04 eV (3%), and bound every complex a little too weakly.", "charges_and_bond_orders": "Charges, Wiberg's bond orders (both in intrinsic atomic orbitals) and frontier levels are ωB97M-V's in SMD. Atoms are numbered by their lines in that point's own structure, and angles are in degrees.", "free_energies": "A free energy adds to each method's energy the zero-point and thermal terms of a rigid rotor and harmonic oscillator, with Grimme's free-rotor entropy for soft modes, at 1 mol/L. Each state is the lowest arrangement that was found for it, with no symmetry number or entropy of conformers, so values are for one bond. Changes of conformer and of hydrogen bonds, the moves of protons away from an intermediate's centre or within the reactants' and products' complexes, and a metal's uptake of water are all taken to be fast.", "barriers_and_rates": "The barrier is the largest rise in free energy along the path, from the separate reactants, their complex, or any intermediate that is reached before that rise's top. B3LYP-D4, with estimated thermal terms, judges which minima off the path are so reached. But where such a minimum seemed deep enough to raise the barrier, and its way in lay within about 30 kJ/mol of that top, ωB97M-V at 25 °C settles it for all methods. Every method's barrier is along the path that is lowest by ωB97M-V, which needn't be its own lowest. Rates are Eyring's, with no tunnelling or recrossing. The continuum is that of pure water at 25 °C at every temperature, which is a rough stand-in for a hot or concentrated bath, and its own entropy is counted in the energy. Bringing molecules together costs a gas's entropy here, so a barrier from the separate reactants probably grows too fast with temperature, by roughly 15 kJ/mol in 100 K, and these rates give no reliable activation energy."}, "known_errors": "These calculations missed their check against measurements, in every method. On 31 measured rates of molecules in water, ωB97M-V's barriers are 13 kJ/mol (17%) off on average, which is over a hundredfold in rate. It orders 49 of 53 clearly different pairs of molecules' rates rightly, but its differences are about as far off as the measured ones are large. Against 19 etch rates of Si, Ge and their compounds, each taken as one site's barrier, it's 27 kJ/mol (30%) off, and orders only 16 of 21 clear pairs rightly, so it doesn't predict selectivities. Its 22 activation energies are 30 kJ/mol (51%) too low on average. No molecule tested an oxidation, fluoride's attack on Si, or any bond of Si or Ge but Si–O, and nothing tested HfO₂, ZrO₂, a low-k film or any III–V compound but AlN. For Si–Si and Si–H bonds, ωB97M-V's barriers are 4 kJ/mol (5%) off on average against five etch rates of silicon, in baths with no oxidant. In our oxidations by peroxides, ωB97M-V is on average 14 kJ/mol (about 12% of the barrier) above CCSD(T) at 100 highest saddles whose O–O is over 1.7 Å, by up to 49, but on average level with it at 292 shorter ones. So a barrier with a long O–O is probably too high, and its choice between two mechanisms with unlike O–O lengths is unreliable. The products' complex is the lowest oxidised form that was found, which may lie further steps beyond the last saddle. In our own tests, three new searches in place of the one, with an earlier and less thorough way of following them up, moved 102 barriers by 4 kJ/mol (6%) on average, 13 of them by over 10, and by at most 26. Converging and vibrating the structures again in a triple-zeta basis on every atom moved 21 smaller cases' barriers by 1.2 kJ/mol (1.4%) on average, and by at most 4. The forces leave out the grid's response. Adding it, on a finer grid, moved 34 structures' free energies by 0.3 kJ/mol on average (0.4% of a typical barrier), and by at most 3.", "separate_reactants": {"about": "The zero of every level is the cluster alone at 1 mol/L, and the etchant together with its waters at 1 mol/L, each in the continuum. The etchant's waters are arranged as in a further search, for forms with fewer hydrogen bonds, whose softer vibrations lower the free energy. ", "cluster": {"centre": "Si2", "centre's_charge": 1.76, "centre's_neighbours": [{"atoms": "Si2–H6", "group": "H, which leaves", "length_ang": 1.46, "bond_order": 0.87, "charge": -0.2}, {"atoms": "Si2–O1", "group": "OH", "length_ang": 1.628, "bond_order": 0.79, "charge": -0.91, "hydrogen_bonds_accepted": 0, "angle_from_the_leaving_atom": 108}, {"atoms": "Si2–O3", "group": "OH", "length_ang": 1.628, "bond_order": 0.79, "charge": -0.91, "hydrogen_bonds_accepted": 0, "angle_from_the_leaving_atom": 108}, {"atoms": "Si2–F4", "group": "F", "length_ang": 1.62, "bond_order": 0.61, "charge": -0.59, "hydrogen_bonds_accepted": 0, "angle_from_the_leaving_atom": 109}], "highest_filled_eV": -11.949, "lowest_empty_eV": 0.835}, "etchant_with_its_waters": {"molecules": "HO₂⁻ + 3 H₂O", "highest_filled_eV": -8.871, "imaginary_modes_counted_as_real_per_cm": ["54i"]}}, "mechanism": "oxidation in several steps", "lowest_path_found": [{"point": "the reactants' complex", "molecules": "SiH₂O₂F⁻ + H₂O₂ + 3 H₂O", "free_energy_at_25_C_kJ_per_mol": {"ωB97M-V": -11.0, "PBE0-D3(BJ)": -15.6, "r²SCAN-D4": -17.9, "LC-ωPBE-D3(BJ)": -7.8, "CCSD(T)": -10.2, "ωB97M-V in C-PCM": -19.4}, "energy_without_thermal_terms_by_ωB97M-V_kJ_per_mol": -86.2, "centre": "Si2", "centre's_charge": 1.69, "centre's_neighbours": [{"atoms": "Si2–H5", "group": "H, which leaves", "length_ang": 1.475, "bond_order": 0.83, "charge": -0.24}, {"atoms": "Si2–O1", "group": "OH", "length_ang": 1.647, "bond_order": 0.75, "charge": -0.94, "hydrogen_bonds_accepted": 0, "angle_from_the_leaving_atom": 108}, {"atoms": "Si2–O3", "group": "O", "length_ang": 1.589, "bond_order": 0.94, "charge": -1.05, "hydrogen_bonds_accepted": 3, "angle_from_the_leaving_atom": 116}, {"atoms": "Si2–F4", "group": "F", "length_ang": 1.64, "bond_order": 0.57, "charge": -0.61, "hydrogen_bonds_accepted": 0, "angle_from_the_leaving_atom": 103}]}, {"point": "saddle 1", "what": "Between the two ends of its descents, Si2–O6 forms.", "unstable_mode_per_cm": "46i", "that_mode_mostly_changes": ["Si2–O6"], "free_energy_at_25_C_kJ_per_mol": {"ωB97M-V": 24.5, "PBE0-D3(BJ)": 22.1, "r²SCAN-D4": 13.9, "LC-ωPBE-D3(BJ)": 30.9, "CCSD(T)": 28.0, "ωB97M-V in C-PCM": 15.9}, "energy_without_thermal_terms_by_ωB97M-V_kJ_per_mol": -55.3, "centre": "Si2", "centre's_charge": 1.73, "centre's_neighbours": [{"atoms": "Si2–H5", "group": "H, which leaves", "length_ang": 1.466, "bond_order": 0.82, "charge": -0.24}, {"atoms": "Si2–O1", "group": "OH", "length_ang": 1.631, "bond_order": 0.78, "charge": -0.94, "hydrogen_bonds_accepted": 0, "angle_from_the_leaving_atom": 115}, {"atoms": "Si2–O3", "group": "OH", "length_ang": 1.631, "bond_order": 0.78, "charge": -0.95, "hydrogen_bonds_accepted": 0, "angle_from_the_leaving_atom": 116}, {"atoms": "Si2–F4", "group": "F", "length_ang": 1.635, "bond_order": 0.58, "charge": -0.61, "hydrogen_bonds_accepted": 0, "angle_from_the_leaving_atom": 103}, {"atoms": "Si2–O6", "group": "O(O)", "length_ang": 2.777, "bond_order": 0.1, "charge": -0.58, "hydrogen_bonds_accepted": 2, "angle_from_the_leaving_atom": 74}]}, {"point": "intermediate 1", "what": "an adduct", "molecules": "SiH₄O₄F⁻ + 3 H₂O", "free_energy_at_25_C_kJ_per_mol": {"ωB97M-V": -12.7, "PBE0-D3(BJ)": -10.1, "r²SCAN-D4": -16.3, "LC-ωPBE-D3(BJ)": -5.7, "CCSD(T)": -10.3, "ωB97M-V in C-PCM": -20.8}, "energy_without_thermal_terms_by_ωB97M-V_kJ_per_mol": -96.3, "centre": "Si2", "centre's_charge": 1.67, "centre's_neighbours": [{"atoms": "Si2–H5", "group": "H, which leaves", "length_ang": 1.491, "bond_order": 0.78, "charge": -0.27}, {"atoms": "Si2–O1", "group": "OH", "length_ang": 1.684, "bond_order": 0.69, "charge": -0.94, "hydrogen_bonds_accepted": 0, "angle_from_the_leaving_atom": 124}, {"atoms": "Si2–O3", "group": "OH", "length_ang": 1.674, "bond_order": 0.71, "charge": -0.95, "hydrogen_bonds_accepted": 0, "angle_from_the_leaving_atom": 120}, {"atoms": "Si2–F4", "group": "F", "length_ang": 1.715, "bond_order": 0.47, "charge": -0.67, "hydrogen_bonds_accepted": 0, "angle_from_the_leaving_atom": 90}, {"atoms": "Si2–O7", "group": "O(O)", "length_ang": 1.839, "bond_order": 0.49, "charge": -0.55, "hydrogen_bonds_accepted": 1, "angle_from_the_leaving_atom": 81}]}, {"point": "saddle 2", "what": "Between the two ends of its descents, H5–O6 forms, Si2–H5 breaks and O6–O7 breaks.", "unstable_mode_per_cm": "685i", "that_mode_mostly_changes": ["H5–O6", "O6–O7"], "free_energy_at_25_C_kJ_per_mol": {"ωB97M-V": 57.5, "PBE0-D3(BJ)": 40.6, "r²SCAN-D4": 7.0, "LC-ωPBE-D3(BJ)": 81.6, "CCSD(T)": 49.4, "ωB97M-V in C-PCM": 47.2}, "energy_without_thermal_terms_by_ωB97M-V_kJ_per_mol": -12.5, "centre": "Si2", "centre's_charge": 1.77, "centre's_neighbours": [{"atoms": "Si2–H5", "group": "H, which leaves", "length_ang": 1.581, "bond_order": 0.51, "charge": -0.14}, {"atoms": "Si2–O1", "group": "OH", "length_ang": 1.662, "bond_order": 0.7, "charge": -0.91, "hydrogen_bonds_accepted": 1, "angle_from_the_leaving_atom": 122}, {"atoms": "Si2–O3", "group": "OH", "length_ang": 1.654, "bond_order": 0.74, "charge": -0.95, "hydrogen_bonds_accepted": 0, "angle_from_the_leaving_atom": 123}, {"atoms": "Si2–F4", "group": "F", "length_ang": 1.675, "bond_order": 0.52, "charge": -0.64, "hydrogen_bonds_accepted": 0, "angle_from_the_leaving_atom": 90}, {"atoms": "Si2–O6", "group": "O(O)", "length_ang": 1.733, "bond_order": 0.61, "charge": -0.59, "hydrogen_bonds_accepted": 0, "angle_from_the_leaving_atom": 59}], "other_changing_bonds": [{"atoms": "H5–O6", "length_ang": 1.639, "bond_order": 0.26}, {"atoms": "O6–O7", "length_ang": 1.75, "bond_order": 0.64}]}, {"point": "the products' complex", "molecules": "SiH₂O₃F⁻ + 4 H₂O", "free_energy_at_25_C_kJ_per_mol": {"ωB97M-V": -451.4, "PBE0-D3(BJ)": -451.7, "r²SCAN-D4": -455.7, "LC-ωPBE-D3(BJ)": -448.9, "CCSD(T)": -462.0, "ωB97M-V in C-PCM": -457.1}, "energy_without_thermal_terms_by_ωB97M-V_kJ_per_mol": -532.4, "centre": "Si2", "centre's_charge": 1.92, "centre's_neighbours": [{"atoms": "Si2–H5", "group": "H(O), which leaves", "length_ang": 2.784, "bond_order": 0, "charge": 0.38}, {"atoms": "Si2–O1", "group": "OH", "length_ang": 1.641, "bond_order": 0.74, "charge": -0.96, "hydrogen_bonds_accepted": 0}, {"atoms": "Si2–O3", "group": "OH", "length_ang": 1.646, "bond_order": 0.73, "charge": -0.96, "hydrogen_bonds_accepted": 0}, {"atoms": "Si2–F4", "group": "F", "length_ang": 1.638, "bond_order": 0.57, "charge": -0.62, "hydrogen_bonds_accepted": 0}, {"atoms": "Si2–O6", "group": "O", "length_ang": 1.581, "bond_order": 0.97, "charge": -1.09, "hydrogen_bonds_accepted": 1}]}], "barrier": {"at_25_C_kJ_per_mol": {"ωB97M-V": 70.2, "PBE0-D3(BJ)": 56.2, "r²SCAN-D4": 31.8, "LC-ωPBE-D3(BJ)": 89.3, "CCSD(T)": 59.7, "ωB97M-V in C-PCM": 67.9}, "range_over_the_methods_kJ_per_mol": 57.5, "that_range_as_percent_of_ωB97M-V's_barrier": 82, "by_ωB97M-V_it_runs": "from intermediate 1 to saddle 2", "its_parts_by_ωB97M-V_kJ_per_mol": {"energy_in_a_vacuum": 52.0, "the_continuum": 31.9, "zero_point_energy": -10.8, "thermal_enthalpy": 0.9, "minus_T_times_entropy": -3.8}, "the_same_rise_by_the_structures'_B3LYP-D4_kJ_per_mol": 46.7}, "rates": [{"celsius": 25, "barrier_by_ωB97M-V_kJ_per_mol": 70.2, "log10_of_the_rate_per_second_with_1_mol_per_L_of_etchant": {"ωB97M-V": 0.5, "PBE0-D3(BJ)": 2.9, "r²SCAN-D4": 7.2, "LC-ωPBE-D3(BJ)": -2.9, "CCSD(T)": 2.3, "ωB97M-V in C-PCM": 0.9}, "log10_of_the_dilute_rate_constant_from_the_separate_reactants_by_ωB97M-V_L_per_mol_s": 2.7}, {"celsius": 80, "barrier_by_ωB97M-V_kJ_per_mol": 69.8, "log10_of_the_rate_per_second_with_1_mol_per_L_of_etchant": {"ωB97M-V": 2.5, "PBE0-D3(BJ)": 4.5, "r²SCAN-D4": 8.0, "LC-ωPBE-D3(BJ)": -0.9, "CCSD(T)": 3.9, "ωB97M-V in C-PCM": 2.9}}], "net_reaction": {"about": "That bond's reaction with the neutral reagent, between separate molecules in the continuum with no explicit water, each at 1 mol/L but for water, which is pure. The path's own products may differ from these, as by taking up water. Against eight measured equilibria, ωB97M-V's net reactions are 28 kJ/mol (109%) too favourable for the four in which HF replaces a borate's OH, and 6 (47%) off on average for the rest.", "smiles": "OO + O[SiH](O)F >> O + O[Si](O)(O)F", "free_energy_at_25_C_kJ_per_mol": {"ωB97M-V": -444.2, "PBE0-D3(BJ)": -438.7, "r²SCAN-D4": -443.5, "LC-ωPBE-D3(BJ)": -444.8, "CCSD(T)": -456.8, "ωB97M-V in C-PCM": -441.8}, "energy_without_thermal_terms_by_ωB97M-V_kJ_per_mol": -461.1}, "starts_in_the_search": 8514, "series": ["Si–H, with OH or F on the centre, in which what changes is the number of F groups on the centre", "Si(OH)₂F–H with each etchant"], "structures_ang": {"the separate cluster": ["O -0.357 -1.376 -0.333", "Si -0.081 0.226 -0.416", "O -0.320 1.043 0.971", "F 1.457 0.446 -0.872", "H 0.109 -1.949 0.297", "H -0.956 0.791 -1.438", "H 0.148 0.819 1.791"], "the reactants' complex": ["O -2.093 -1.254 -0.812", "Si -1.196 -1.440 0.557", "O 0.286 -0.886 0.408", "F -1.994 -0.614 1.726", "H -1.319 -2.845 0.989", "O -0.543 0.458 -2.335", "O 0.778 -0.039 -2.025", "O 2.377 -1.941 1.702", "O 0.754 1.629 1.168", "O -0.499 2.741 -0.965", "H -1.692 -0.628 -1.463", "H 0.657 -0.399 -1.085", "H -0.551 1.356 -1.887", "H 1.589 -1.580 1.209", "H 2.501 -2.834 1.349", "H 0.312 1.777 2.017", "H 0.578 0.670 0.944", "H 0.089 3.408 -1.349", "H -0.032 2.419 -0.148"], "saddle 1": ["O -0.669 1.734 2.178", "Si -0.802 1.959 0.568", "O -1.914 1.060 -0.216", "F -1.483 3.444 0.513", "H 0.472 2.148 -0.131", "O 0.329 -0.569 0.366", "O -0.842 -1.321 -0.096", "O 0.057 -2.034 -2.608", "O 1.726 -0.035 -1.777", "O 0.233 -0.690 2.913", "H -0.322 0.871 2.534", "H -1.678 0.090 -0.275", "H -0.560 -1.670 -0.979", "H 0.749 -1.335 -2.501", "H 0.546 -2.870 -2.650", "H 1.201 -0.169 -0.922", "H 1.485 0.850 -2.089", "H 0.340 -0.761 1.898", "H 1.131 -0.701 3.275"], "intermediate 1": ["O 1.674 -2.157 -1.877", "Si 1.829 -0.755 -0.957", "O 1.060 0.600 -1.568", "F 3.277 -0.364 -1.789", "H 2.560 -0.679 0.340", "O -0.769 -1.704 -0.466", "O 0.463 -1.250 0.171", "O -1.657 0.831 -0.873", "O -0.157 0.003 2.460", "O -1.894 1.903 1.598", "H 0.853 -2.634 -1.679", "H 0.127 0.735 -1.308", "H 0.103 -0.455 1.613", "H -1.240 -0.850 -0.641", "H -2.367 1.090 -1.478", "H 0.673 0.343 2.826", "H -1.232 1.271 1.985", "H -1.475 2.775 1.655", "H -1.827 1.298 -0.013"], "saddle 2": ["O 0.468 0.991 1.045", "Si -0.016 -0.574 1.323", "O 0.814 -1.701 0.442", "F 0.920 -0.751 2.700", "H -1.307 -0.921 2.169", "O -1.584 -0.599 0.586", "O -1.747 -0.242 -1.120", "O -0.910 2.275 -0.939", "O -0.441 -2.424 -1.910", "O 2.984 1.916 1.601", "H -0.356 2.494 -1.703", "H 0.412 -1.998 -0.408", "H -2.714 -0.331 -1.153", "H 0.005 1.503 0.338", "H -1.295 1.378 -1.141", "H 0.085 -2.227 -2.700", "H -0.997 -1.612 -1.756", "H 3.593 1.258 1.234", "H 2.085 1.565 1.392"], "the products' complex": ["O -1.804 1.314 1.116", "Si -0.231 1.204 0.661", "O -0.107 1.923 -0.815", "F 0.488 2.250 1.697", "H -0.453 -1.569 0.767", "O 0.431 -0.228 0.769", "O -3.312 -0.892 0.586", "O -1.049 -2.385 0.718", "O 2.196 1.378 -2.186", "O 2.432 -0.916 -0.759", "H -2.392 0.547 0.899", "H 0.728 1.768 -1.324", "H -3.638 -0.916 -0.326", "H -2.556 -1.537 0.608", "H -0.949 -2.829 1.574", "H 2.908 1.991 -1.950", "H 2.408 0.535 -1.704", "H 3.221 -0.977 -0.200", "H 1.678 -0.662 -0.134"]}, "run_times": ["search by a learned potential (OrbMol-v2) plus a model of solvation, 2 runs (12 to 19 atoms): 329 to 1,013 s each on 16 vCPUs (AMD EPYC, Intel Xeon).", "convergence of saddles, with the descents to their ends, by B3LYP-D4 in C-PCM water, in PySCF, 2 runs (19 atoms): 354 to 450 s each on 8 vCPUs (Intel Xeon).", "relaxation of the lowest candidates by B3LYP-D4 in C-PCM water, in PySCF, 3 runs (19 atoms): 234 to 266 s each on 8 vCPUs (AMD EPYC, Intel Xeon).", "vibrations by B3LYP-D4 in C-PCM water, in PySCF, 5 runs (19 atoms): 248 to 367 s each on 16 vCPUs (AMD EPYC).", "search by a learned potential (OrbMol-v2) plus a model of solvation, 4 runs (3 to 8 atoms): 10 to 142 s each on 4 vCPUs (AMD EPYC).", "relaxation of the lowest candidates by B3LYP-D4 in C-PCM water, in PySCF, 5 runs (3 to 12 atoms): 17 to 139 s each on 4 vCPUs (AMD EPYC).", "vibrations by B3LYP-D4 in C-PCM water, in PySCF, 5 runs (3 to 12 atoms): 7 to 170 s each on 4 vCPUs (AMD EPYC).", "def2-TZVPD single points in PySCF, in four functionals in SMD water, and in ωB97M-V also in C-PCM and a vacuum, 10 runs (3 to 19 atoms): 18 to 505 s each on 4 vCPUs (AMD EPYC, Intel Xeon)."]}